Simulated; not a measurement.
{"formula": "Pt7InP2", "space_group": "I4/mmm", "property": "electric field gradients and quadrupole couplings", "method": {"name": "r²SCAN", "program": "dft", "known_error": "In our tests on 74 crystals, 83 quadrupole couplings of various elements lay typically 10% from the measured ones, and within 25% four times in five, though small ones can be far off."}, "notes": ["The gradients are for atoms at rest. Vzz is the tensor's principal value of largest size. A coupling is the size of eQVzz/h, for the isotope's tabulated quadrupole moment Q (Stone, IAEA, INDC(NDS)-0833, 2021). A site's number counts its element's sites in the structure's order.", "Spin–orbit coupling is left out, which can move the gradients at and beside Pt and In. In our tests it moved some heavy elements' by next to nothing, and Bi's in Bi₂Se₃ by over half."], "caution": "Some of these results are doubtful; see the notes after them.", "structure": {"cell": {"a": 3.954, "c": 20.078}, "sites": [["Pt", "2a", 0, 0, 0], ["Pt", "4d", 0, 0.5, 0.25], ["Pt", "8g", 0, 0.5, 0.1058], ["In", "2b", 0, 0, 0.5], ["P", "4e", 0, 0, 0.1731]], "relaxed_in": "r²SCAN", "starting_structure": "a calculated one from the Alexandria database"}, "values": {"sites": {"Pt1": {"Vzz_1e21_V_per_m2": null}, "Pt2": {"Vzz_1e21_V_per_m2": null}, "Pt3": {"Vzz_1e21_V_per_m2": null}, "In": {"Vzz_1e21_V_per_m2": 2.43, "asymmetry": 0.0, "Vzz_axis": "along c", "isotope": "115In", "quadrupole_coupling_size_MHz": 45.4, "highest_NQR_line_MHz": 7.57}, "P": {"Vzz_1e21_V_per_m2": 0.37, "asymmetry": 0.0}}}, "ground_state": {"method": "r²SCAN", "program": "dft", "energy_above_hull_meV_per_atom": 59, "magnetic_order": "none"}, "notes_on_the_results": {"notes": ["In 10²¹ V/m², Vzz comes out as −6.08 (asymmetry 0.00) at Pt1, +1.09 (asymmetry 0.00) at Pt2 and +5.49 (asymmetry 0.00) at Pt3. That isn't given as a value, since it's what is left of large parts that cancel, on which our codes have disagreed.", "By Löwdin's projections, In's p orbital along the axis of Vzz holds 0.80 electrons, and the two across it 0.74 each on average. These counts move charge from anions to cations, so they compare only between sites with like neighbours, and to about 0.03 electron. In our tests an imbalance of under 0.2 electron followed the gradient poorly.", "At P, a coarser mesh of k-points may change the gradient by up to a quarter, or by 0.04 × 10²¹ V/m² where it is small."]}, "run_times": {"this_property": ["r²SCAN single point with electric field gradients (10 atoms, 2,700 k-points): 16 s on 16 vCPUs (AMD EPYC).", "r²SCAN single point with electric field gradients (10 atoms, 1,152 k-points): 36 s on 4 vCPUs (AMD EPYC).", "r²SCAN single point (10 atoms, 675 k-points): 31 s on 4 vCPUs (AMD EPYC).", "Together these used 8.7 vCPU-minutes."]}}